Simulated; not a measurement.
{"formula": "CaAg4Al4", "space_group": "I4/m", "property": "optical response and colour of a metal", "method": {"name": "r²SCAN", "program": "dft", "known_error": "In our tests on 21 metals, its reflectance near 633 nm missed the measured one by 4 percentage points in the median, but by 19 to 28 in copper, TiN and AuAl₂, and in an earlier test by 38 in VN."}, "notes": ["The spectrum is that of independent particles, without local fields or spin–orbit coupling. The free electrons' damping isn't calculated, but taken as 0.1 eV. The transitions between bands are smeared by 0.1 eV, and their lifetimes, which would smooth peaks and dips, are left out.", "A reflectance is a flat surface's at normal incidence, and the colour is that of its mirror reflection in daylight. They and ε are means over polarisations. The film is free-standing and has that mean ε, and the sunlight is AM1.5G. The sphere is far smaller than the wavelength, and a value for a range is a mean over photon energy. The dip is the lowest clear local minimum from 390 to 750 nm, and its place is only rough.", "r²SCAN puts the filled d bands of Ag too high, so any transitions from them begin too low, in a true metal by some tenths of an eV.", "The lowest plasmon is taken as the first energy at which ε₁ rises through zero with an ε₂ under 2, or under 5 if that zero is sharp. The strongest peak of energy loss can lie far higher. Over 8 eV ε₁ often grazes zero, so the plasmon can be many eV wide, and another zero could have counted. Its energy hasn't been tested against measurement."], "values": {"unscreened_plasma_energy_of_free_electrons_eV": 3.73, "least_unscreened_plasma_energy_over_polarisations_eV": 3.29, "polarisation_of_plasmon_and_onset": "along c", "lowest_plasmon_eV": 10.7, "interband_onset_eV": null, "reflectance_percent": {"450 nm": 59, "550 nm": 64, "633 nm": 62, "650 nm": 62}, "permittivity_at_633_nm": {"ε1": -2.7, "ε2": 30}, "dip_in_reflectance": {"wavelength_nm": 460, "reflectance_percent": 59}, "interband_ε2": {"0.5 eV": 9.1, "0.75 eV": 22, "1 eV": 33, "1.25 eV": 43, "1.5 eV": 40, "2 eV": 29, "3 eV": 14, "5 eV": 3.1}, "plasmonic_quality_−ε1/ε2_at_633_nm": 0.09, "colour_CIELAB": {"L*": 84, "a*": -1, "b*": 3, "C*": 3}, "sunlight_absorbed_by_an_opaque_piece_percent": 39, "daylight_through_a_10_nm_film_percent": 18, "width_of_hyperbolic_range_eV": 0.0, "absorption_of_a_small_sphere_in_water_um2_per_um3": {"400 to 700 nm": 13, "700 to 1350 nm": 3.6}, "mean_interband_ε2_from_800_to_2500_nm": 31}, "structure": {"cell": {"a": 8.803, "c": 4.794}, "sites": [["Ca", "2a", 0, 0, 0], ["Ag", "8h", 0.1998, 0.3223, 0], ["Al", "8h", 0.1026, 0.6093, 0]], "relaxed_in": "r²SCAN", "starting_structure": "a calculated one from the Alexandria database"}, "ground_state": {"method": "r²SCAN", "program": "dft", "energy_above_hull_meV_per_atom": 88, "magnetic_order": "none"}, "notes_on_the_results": {"notes": ["The free electrons' plasma energy is 3.73 eV (3.3 across c and 4.5 along c). The plasmon is given for light polarised along c, where the crystal conducts best. That polarisation's ε₁ first rises through zero at 0.62 eV, but with an ε₂ of 21 that is too damped to count as a plasmon. The lowest zero that is sharp, or has little loss, is the plasmon at 10.70 eV.", "Up to 8 eV, the mean ε₂ of the transitions between bands has a local peak of 44 at 1.3 eV. For light polarised along c, the ε₂ of the transitions between bands is already over 1 at 0.3 eV, the lowest energy that is looked at, so no onset is given. A clear window, in which it stays under 1 just above the plasmon, is looked for only where the plasmon lies under 5 eV.", "At 633 nm, by axis, ε is 3.9 + 30i across c and −16 + 29i along c. Depending on the polarisation, it reflects 58% across c and 71% along c, a contrast of 12 points by the unrounded values.", "The absorption of a small sphere of it in water has no strong, clear peak between 0.5 and 5 eV, but rises to 175 μm² per μm³ by 5 eV. The sphere's plasmon needs ε₁ near −3.5 and a small ε₂.", "From 1.43 eV to 2.03 eV, ε₁ is negative for one polarisation and positive for another, and that is the widest of several such stretches. But to count as hyperbolic it has to be larger in size than ε₂ in both, and no such range is 0.05 eV wide. Within that stretch it comes nearest at 1.76 eV, where ε is 7.4 + 25i across c and −22 + 34i along c."]}, "run_times": {"this_property": ["r²SCAN single point with independent-particle optics (9 atoms, 320 k-points, 80-point k-mesh for the optics, 109 bands, k·p interpolation between the k-points): 76 s on 4 vCPUs (Intel Xeon)."]}}